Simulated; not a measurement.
{"formula": "ScAu5", "space_group": "P-62m", "property": "orbital make-up of the electronic states", "method": {"name": "r²SCAN, with Löwdin's projections of the states", "program": "our DFT code", "known_error": "In our tests on 61 crystals, our DFT code and VASP agreed within 0.05 eV on a centre and 1 point on a share nine times in ten, but another choice of orbitals often changes a share by 10 to 60% of itself, and typically moves a centre by 0.1 eV, or by 0.3 for an early metal's d and 0.7 for a metal's p."}, "notes": ["Our DFT code projects the states on free atoms' orbitals, made orthogonal by Löwdin's method, and our own script averages over energy, so counts and shares are approximate.", "A shell's centre is the mean energy of the middle 80% of its filled states, over all its element's atoms, and its marks are the means around their 10% and 90% points. Its count includes its share of the bonds, so a formally empty shell has one too.", "Energies are from the Fermi level, and states are counted down to −12 eV, or −17 for Sc 3d. A shell may have gaps between its marks, so its centre is a mean and needn't be a level. Weight in a distant band can pull a mark far out, and the centre too.", "Densities of states are of both spins, and are converged to about 5%, except beside narrow peaks and in dips. Those at the Fermi level are averaged over about 0.1 eV, so beside a steep edge they take in its tail.", "The d shell of Sc is wide enough to take in part of the neighbours' states, so its weight in the filled states and at the Fermi level can be too high.", "These states are calculated without spin–orbit coupling, which would split Au 5d."], "caution": "Some of these results are doubtful; see the notes after them.", "values": {"filled_shells": {"Sc 3d": {"electrons_per_atom": 1.9, "centre_eV": -2.9, "lower_mark_eV": -6.5, "upper_mark_eV": -0.2}, "Au 5d": {"electrons_per_atom": 9.7, "centre_eV": -4.66, "lower_mark_eV": -6.5, "upper_mark_eV": -2.8}}, "states_at_the_fermi_level_per_eV_per_atom": 0.54, "mean_states_per_eV_per_atom_in_ranges_from_the_fermi_level": {"−1.5 to 0 eV": 0.33, "−0.3 to 0 eV": 0.42, "0 to 0.3 eV": 0.52, "0 to 1.5 eV": 0.38}, "shares_at_the_fermi_level_percent": {"Sc 3d": 45, "Au 5d": 12, "the rest": 43}, "states_at_the_fermi_level_per_eV_per_atom_of_its_element": {"Sc 3d": 1.45, "Au 5d": 0.08}}, "structure": {"cell": {"a": 5.037, "c": 4.881}, "sites": [["Sc", "1a", 0, 0, 0], ["Au", "2c", "1/3", "2/3", 0], ["Au", "3g", 0.3273, 0, 0.5]], "relaxed_in": "r²SCAN", "starting_structure": "a calculated one from the Alexandria database"}, "ground_state": {"method": "r²SCAN", "program": "our DFT code", "energy_above_hull_meV_per_atom": 71, "magnetic_order": "none"}, "notes_on_the_results": {"notes": ["Within 1.5 eV of the Fermi level the density of states, per eV and atom and averaged over about 0.1 eV, is highest (0.64) at +0.45 eV. It stays above half of that from −0.33 to +0.68 eV. Within 1.5 eV of the Fermi level it is lowest (0.21) at +0.95 eV.", "The rest of the states lies in shells that aren't named, such as most elements' outer s, or in no orbital, as between the atoms. At the Fermi level it is so large that the named shells are a poor description. Most metals' empty p shells aren't projected on, so their neighbours' counts and shares take in part of that weight.", "The remaining notes are on the crystal's structure and ground state.", "Another structure of this formula, one from Alexandria in space group C2/m, lies 7 meV per atom below the crystal."]}, "run_times": {"this_property": ["Our DFT code, r²SCAN single point with density of states (6 atoms, 448 k-points, 3,150-point k-mesh for the density of states): 66 s on 4 vCPUs (Intel Xeon)."]}}